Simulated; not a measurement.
{"formula": "ZnNi2F6", "space_group": "P4_2/mnm", "property": "electric field gradients and quadrupole couplings", "method": {"name": "r²SCAN+U (U = 2.4 eV on Ni)", "program": "our DFT code", "known_error": "In our tests on 74 crystals, none a known magnet or with a U, 83 quadrupole couplings lay typically 10% from the measured ones, but small ones can be far off, and in four salts with nearly degenerate d orbitals Fe's Mössbauer splittings were mostly 1.6 to 3 times too large."}, "notes": ["The gradients are for atoms at rest. Vzz is the tensor's principal value of largest size. A coupling is the size of eQVzz/h, for the isotope's tabulated quadrupole moment Q (Stone, IAEA, INDC(NDS)-0833, 2021). A site's number counts its element's sites in the structure's order.", "The gradient at Ni is less sure than the known error says. In our repeats of gradients over 0.3 × 10²¹ V/m² that passed our other checks, our DFT code's and VASP's sizes differed by over a quarter at 17 of 48 sites of Ni and 12 of 44 of Ir, against 4% of all others.", "The gradients are those of the magnetic state, whose order, uneven filling of the orbitals or slight distortion can give a site a gradient or an asymmetry that the structure's symmetry forbids. Where it makes a site's atoms differ, the largest is given. An NQR line leaves out the hyperfine field of that order, which would split it.", "The remaining notes are on the crystal's structure and ground state.", "In our tests on five chlorides and bromides, the gap in r²SCAN with a U was up to 1.5 eV too narrow. We have tested no fluoride, whose gap may be several eV too narrow.", "r²SCAN+U can choose the wrong magnetic order, or give one to a crystal that really has none."], "values": {"sites": {"Zn": {"Vzz_1e21_V_per_m2": 1.91, "asymmetry": 0.19, "Vzz_axis": "at right angles to c", "isotope": "67Zn", "quadrupole_coupling_size_MHz": 5.65, "highest_NQR_line_MHz": 1.68}, "Ni": {"Vzz_1e21_V_per_m2": -0.97, "asymmetry": 0.13, "isotope": "61Ni", "quadrupole_coupling_size_MHz": 3.79, "highest_NQR_line_MHz": 1.9}, "F1": {"Vzz_1e21_V_per_m2": -8.99, "asymmetry": 0.27}, "F2": {"Vzz_1e21_V_per_m2": -9.12, "asymmetry": 0.44}}}, "structure": {"cell": {"a": 4.675, "c": 9.289}, "sites": [["Zn", "2a", 0, 0, 0], ["Ni", "4e", 0, 0, 0.3332], ["F", "4f", 0.305, 0.305, 0], ["F", "8j", 0.3027, 0.3027, 0.3322]], "relaxed_in": "r²SCAN+U (U = 2.4 eV on Ni)", "starting_structure": "a calculated one from the Alexandria database"}, "ground_state": {"method": "r²SCAN+U", "program": "our DFT code", "energy_above_hull_meV_per_atom": 1, "magnetic_order": "antiferromagnetic"}, "run_times": {"this_property": ["Our DFT code, r²SCAN+U single point with electric field gradients (18 atoms, 192 k-points, spin-polarised): 93 s on 4 vCPUs (AMD EPYC)."]}}